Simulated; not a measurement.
{"material": "ZnO with Be on 25% of the cation sites, as a (0001) film at +1% biaxial strain", "series": ["ZnO with n Be on cation sites, in a cell of 48 formula units, as a film at +1% strain: the number n changes", "ZnO with 12 Be on cation sites, in a cell of 48 formula units, as a film: the strain changes", "ZnO with 12 X on cation sites, in a cell of 48 formula units, as a film at +1% strain: the element X changes"], "method": "Plane-wave PAW DFT in our DFT code, with static nuclei, in a neutral periodic cell of 48 formula units, Zn36Be12O48. Structures were searched with the learned potential PET-MAD, which also proposed the steps, and relaxed on r²SCAN+rVV10's forces at the k-point (¼, ¼, ¼). Values in r²SCAN, PBEsol and LDA are each relaxed again in that functional, on its own lattice, and HSE06's are single points on the r²SCAN+rVV10 structures. Energies, gaps and charges are taken on four k-points that include Γ, after a search for lower electronic states, which also tries spin in the main method, and in the others if the gap is narrow. A gap is between the last filled and the first empty level there, a defect's included. The smooth cutoff is centred at 570 eV, or 510 eV in HSE06. The film is a bulk cell with no surfaces, whose plane is held at this strain from the same composition's stress-free wurtzite phase (positive is tensile). Its height is free. The cations are in one fixed quasi-random arrangement. VASP 6.6.1 repeated the r²SCAN+rVV10 points at (¼, ¼, ¼) and 600 eV. Coordinations are Hoppe's effective ones, with their weighted bond lengths. The dopants' and vacancies' sites aren't searched again in the reversed state, so it can differ in energy. Uniform reversal is a climbing elastic band on which the columns of atoms along c are held in step. The atoms are otherwise free. A barrier is its top over the starting state. That top wasn't tested for a second unstable direction, so a lower way may lie beside it. The polarisation is half the charge that a reversal moves along c, by Berry phases. Those phases, and the images' and the reversed state's energies, are at (¼, ¼, ¼). The steepest slope is the field along c at which the band's own path would run downhill throughout. Nothing is relaxed in a field, so it only estimates the intrinsic coercive field. Real films switch by nuclei and moving walls, at lower fields. The free path holds no atoms, and its barrier depends on the cell's size. It was searched with PET-MAD, on which its way between the saddles rests. The other methods have only the saddle that is highest in the main one.", "known_errors": ["The checks against measurements give mean differences, for r²SCAN+rVV10 unless another method is named. Our marks were set beforehand. A value's is in brackets, and changes between compositions or stresses have to be within 50% of their size, with 80% going the right way.", "The polarisation, against the remanent one of AlScN, AlBN, AlYN, AlGdN, GaScN and ZnMgO films: 7% off on 15 values (mark 10%); the changes are 37% off; 6 of 6 go the right way. This met our marks.", "The steepest slope of a uniform reversal's energy against its polarisation, in stress-free cells, against alloy films' coercive fields: 4.0 times as large on 9 values (mark 50%). This missed our marks. In clamped AlScN it's 6 times. Films switch by nuclei and moving walls.", "That slope's relative changes, against those of coercive fields: the changes are 39% off; 12 of 14 go the right way. This met our marks.", "Barriers have no measured values. Other dopants weren't checked, nor the effects of vacancies.", "VASP's r²SCAN+rVV10 differs by 1% on 6 barriers (of 228 meV per formula unit on average).", "In undoped crystals, on 24 barriers (of 409 meV per formula unit on average), the differences from the RPA are 3% for r²SCAN+rVV10, 4% for r²SCAN, 8% for PBEsol, 4% for LDA and 2% for HSE06.", "The free path is searched twice, the second time harder, and the lower sound one is kept. ", "Our DFT code warns that the Berry phases' mesh is coarse, but 2×2×4 k-points changed 7 polarisations by 0.2% at most.", "Another quasi-random arrangement of the dopants changed 12 uniform barriers by 4% on average, and 19 meV per formula unit at most."], "starting_state": {"r²SCAN+rVV10": {"a_A": 3.12, "c_A": 4.929, "c_over_a": 1.58, "mean_u": 0.3845, "least_and_most_buckling_of_a_column_A": [0.48, 0.81], "volume_per_cation_site_A3": 20.77, "by_element": {"Zn": {"coordination": 4.0, "bond_A": 1.965, "bader_charge_e": 1.29}, "Be": {"coordination": 3.9, "bond_A": 1.693, "bader_charge_e": 1.76}, "O": {"coordination": 3.4, "bond_A": 1.851, "bader_charge_e": -1.41}}, "mean_stress_in_the_plane_GPa": 2.6}, "gap_eV": {"r²SCAN+rVV10": 2.09, "HSE06": 3.41}}, "uniform_reversal": {"by the layered hexagonal structure": {"motion": "Each buckled layer flattens, and buckles the other way.", "polarisation_uC_per_cm2": {"r²SCAN+rVV10": 88.5, "r²SCAN": 88.1, "PBEsol": 88.9, "LDA": 91.2}, "steepest_slope_as_a_field_there_and_back_MV_per_cm": {"r²SCAN+rVV10": [27.5, 28.9], "r²SCAN": [26.6, 28.0], "PBEsol": [27.1, 28.5], "LDA": [29.9, 31.3]}, "r²SCAN+rVV10": {"anions'_mean_travel_against_the_cations_A": 1.139, "effective_charge_of_an_anion_over_that_travel_e": -2.01, "images": {"charge_switched_uC_per_cm2": [0.0, 3.7, 13.8, 29.3, 47.6, 68.1, 91.1, 111.3, 130.4, 148.2, 163.6, 173.4, 177.0], "largest_force_left_eV_per_A": 0.06}}, "top": {"r²SCAN+rVV10": {"a_A": 3.12, "c_A": 4.88, "c_over_a": 1.564, "mean_u": 0.5037, "least_and_most_buckling_of_a_column_A": [-0.03, 0.0], "volume_per_cation_site_A3": 20.56, "by_element": {"Zn": {"coordination": 3.5, "bond_A": 1.918, "bader_charge_e": 1.3}, "Be": {"coordination": 3.0, "bond_A": 1.573, "bader_charge_e": 1.76}, "O": {"coordination": 2.6, "bond_A": 1.751, "bader_charge_e": -1.42}}, "mean_stress_in_the_plane_GPa": -8.3}, "gap_eV": {"r²SCAN+rVV10": 2.15, "HSE06": 3.52}}}}, "r²SCAN+rVV10_structure_at_the_top_by_the_layered_hexagonal_structure": {"cell_A": [[9.359, 0.0, 0.0], [0.0, 10.806, 0.0], [0.0, 0.0, 9.761]], "fractional_positions": {"Zn": "0.0022 0.9866 0.9689; 0.1826 0.2430 0.9790; 0.9888 0.1735 0.2070; 0.1633 0.4283 0.2017; 0.0131 0.9947 0.4726; 0.1775 0.2506 0.4580; 0.0097 0.1626 0.7315; 0.1840 0.4198 0.7331; 0.0016 0.5223 0.9610; 0.0018 0.6711 0.2230; 0.1675 0.9027 0.2104; 0.0137 0.5009 0.4751; 0.1886 0.7475 0.4623; 0.0152 0.6827 0.7114; 0.1949 0.9176 0.7287; 0.3351 0.1569 0.2209; 0.5053 0.4261 0.2182; 0.4789 0.2526 0.4571; 0.3447 0.5052 0.9720; 0.4925 0.7626 0.9562; 0.5084 0.8911 0.2240; 0.4876 0.7457 0.4850; 0.4809 0.9222 0.7150; 0.8195 0.2460 0.9566; 0.6762 0.1746 0.2376; 0.6540 0.0026 0.4736; 0.8370 0.2543 0.4871; 0.6375 0.1817 0.7116; 0.8318 0.4209 0.7255; 0.6492 0.4841 0.9610; 0.8261 0.7560 0.9667; 0.8243 0.9092 0.2204; 0.6540 0.4918 0.4786; 0.8284 0.7474 0.4760; 0.6555 0.6538 0.7273; 0.8232 0.9223 0.7217", "Be": "0.1802 0.7614 0.9754; 0.3482 0.9999 0.9974; 0.4958 0.2309 0.9911; 0.3328 0.9939 0.4442; 0.3320 0.1790 0.7206; 0.4820 0.4170 0.7204; 0.3457 0.6611 0.2120; 0.3333 0.4974 0.4624; 0.3390 0.6617 0.7281; 0.6501 0.0095 0.9702; 0.8304 0.4295 0.2156; 0.6649 0.6539 0.2167", "O": "0.9982 0.9948 0.2032; 0.1675 0.2550 0.2237; 0.0030 0.1662 0.4646; 0.1931 0.4239 0.4727; 0.0089 0.9868 0.7414; 0.1857 0.2450 0.7170; 0.0005 0.1647 0.9776; 0.1658 0.4173 0.9656; 0.9770 0.4953 0.2162; 0.2004 0.7320 0.2366; 0.0050 0.6742 0.4499; 0.1927 0.9222 0.4691; 0.0100 0.5084 0.7226; 0.2009 0.7420 0.7055; 0.0254 0.7008 0.9880; 0.1983 0.9093 0.9732; 0.3418 0.9847 0.2020; 0.4998 0.2541 0.2391; 0.3299 0.1349 0.4506; 0.4730 0.4264 0.4517; 0.3372 0.0393 0.7455; 0.4613 0.2719 0.7087; 0.3546 0.1507 0.9955; 0.4929 0.3770 0.9902; 0.3352 0.5200 0.1955; 0.5079 0.7144 0.2193; 0.3372 0.6348 0.4773; 0.4718 0.9180 0.4662; 0.3581 0.5145 0.7453; 0.4760 0.7465 0.7250; 0.3147 0.6812 0.9687; 0.5035 0.9375 0.9755; 0.6602 0.0030 0.2512; 0.8291 0.2850 0.2147; 0.6596 0.1790 0.4810; 0.8364 0.4261 0.5000; 0.6537 0.0065 0.6969; 0.8293 0.2410 0.7329; 0.6401 0.1559 0.9705; 0.8361 0.4229 0.9457; 0.6885 0.5101 0.2217; 0.8038 0.7350 0.2079; 0.6613 0.6642 0.5023; 0.8349 0.9191 0.4737; 0.6331 0.4742 0.7207; 0.8327 0.7467 0.7382; 0.6557 0.6589 0.9465; 0.7967 0.9361 0.9715"}}, "run_times": ["one route's r²SCAN+rVV10 relaxations and elastic bands in our DFT code, with starts and steps from PET-MAD (96 atoms): 678 s on 8 vCPUs (AMD EPYC 9755).", "a search for paths with PET-MAD, and its r²SCAN+rVV10 saddles in our DFT code, 2 runs (96 atoms): 2,414 to 6,534 s each on 16 vCPUs (AMD EPYC 9755).", "r²SCAN+rVV10 single points in our DFT code, with a search for lower electronic states and Bader charges (96 atoms): 437 s on 8 vCPUs (AMD EPYC 9755).", "the phases, bands and saddle relaxed again in r²SCAN, in our DFT code, with steps from PET-MAD (96 atoms): 600 s on 8 vCPUs (AMD EPYC 9755).", "r²SCAN single points in our DFT code, with a search for lower electronic states (96 atoms): 74 s on 8 vCPUs (AMD EPYC 9755).", "the phases, bands and saddle relaxed again in PBEsol, in our DFT code, with steps from PET-MAD (96 atoms): 419 s on 8 vCPUs (AMD EPYC 9755).", "PBEsol single points in our DFT code, with a search for lower electronic states (96 atoms): 58 s on 8 vCPUs (AMD EPYC 9755).", "the phases, bands and saddle relaxed again in LDA, in our DFT code, with steps from PET-MAD (96 atoms): 388 s on 8 vCPUs (AMD EPYC 9755).", "LDA single points in our DFT code, with a search for lower electronic states (96 atoms): 86 s on 8 vCPUs (AMD EPYC 9755).", "HSE06 single points in our DFT code, with a search for lower electronic states (96 atoms): 30 s on one H100.", "r²SCAN+rVV10 single points in our DFT code, with a search for lower electronic states and Berry phases (96 atoms): 180 s on 8 vCPUs (AMD EPYC 9755).", "r²SCAN single points in our DFT code, with a search for lower electronic states and Berry phases (96 atoms): 152 s on 8 vCPUs (AMD EPYC 9755).", "PBEsol single points in our DFT code, with a search for lower electronic states and Berry phases (96 atoms): 122 s on 8 vCPUs (AMD EPYC 9755).", "LDA single points in our DFT code, with a search for lower electronic states and Berry phases (96 atoms): 142 s on 8 vCPUs (AMD EPYC 9755)."]}